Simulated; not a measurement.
{"formula": "Zr10AlSnSb4", "space_group": "I422", "property": "plasma frequency and Fermi velocity", "method": {"name": "r²SCAN", "program": "The DFT code and BoltzTraP2 26.3.1", "known_error": "In our tests on 28 metals, its plasma frequencies missed the measured ones by 13% in the median and were mostly too high, most of all in the magnets Fe and FeSn, at 1.7 and 2.6 times the measured."}, "notes": ["BoltzTraP2 interpolated the bands from 430 irreducible k-points. The sums over the Fermi surface are at 300 K, without spin–orbit coupling. The plasma frequency is Drude's, unscreened. All electrons are taken to have one mean free path λ, which isn't calculated. Correlations that make electrons heavier are left out."], "values": {"plasma_frequency_eV": 2.5, "rms_fermi_velocity_1e5_m_per_s": 3.06, "resistivity_times_mean_free_path_1e-16_ohm_m2": 27.5, "lowest_plasma_frequency_eV": 1.6, "highest_plasma_frequency_eV": 3.69, "resistivity_times_mean_free_path_along_best_axis_1e-16_ohm_m2": 14.3, "resistivity_times_mean_free_path_along_worst_axis_1e-16_ohm_m2": 50.9}, "structure": {"cell": {"a": 11.191, "c": 5.595}, "sites": [["Zr", "4c", 0, 0.5, 0], ["Zr", "16k", 0.077, 0.2179, 0.2425], ["Al", "2a", 0, 0, 0], ["Sn", "2b", 0, 0, 0.5], ["Sb", "8j", 0.1631, 0.6631, 0.25]], "relaxed_in": "r²SCAN", "starting_structure": "a calculated one, made by putting other elements into a structure from the Materials Project or the Crystallography Open Database and relaxing it with the learned potential PET-OMat"}, "ground_state": {"method": "r²SCAN", "program": "dft", "energy_above_hull_meV_per_atom": 0, "magnetic_order": "none"}, "notes_on_the_results": {"notes": ["The plasma frequency is 1.60 eV in the ab plane and 3.69 along c, with a root mean square of 2.50. On their own k-mesh, these sums have 0.56 states per eV and atom at the Fermi level.", "The resistivity times λ is 50.9 × 10⁻¹⁶ Ω m² in the ab plane and 14.3 along c, with a harmonic mean of 27.5."]}, "run_times": {"this_property": ["r²SCAN single point with band energies, 7 runs (16 atoms, 160 k-points): from 19 s (bands at 78 k-points) to 80 s (bands at 320 k-points) on 16 vCPUs (AMD EPYC), summing to 6.4 min.", "BoltzTraP2, band interpolation and Boltzmann transport, 4 runs (16 atoms): from 2 s (8 bands, 42 irreducible k-points) to 3 s (9 bands, 430 irreducible k-points) on 4 vCPUs (AMD EPYC), summing to 10 s.", "Together these used 1.7 vCPU-hours."]}}